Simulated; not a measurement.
{"formula": "CaMn2(P2O7)2", "space_group": "P1", "property": "orbital make-up of the electronic states", "method": {"name": "r²SCAN+U (U = 1.7 eV on Mn), with Löwdin's projections of the states", "program": "our DFT code", "known_error": "In our tests on eleven compounds of Cr to Ni, VASP's U, which acts on other orbitals than our DFT code's, gave the d states 1 to 9 points more of the valence edge, in one made the lowest empty state another band's, and moved the d states' centre up by up to 0.4 eV and the anion's p down by up to 0.6 in the five where those were compared, while another choice of orbitals often changes a share by 10 to 60% of itself."}, "notes": ["Our DFT code projects the states on free atoms' orbitals, made orthogonal by Löwdin's method, and our own script averages over energy, so counts and shares are approximate.", "A shell's centre is the mean energy of the middle 80% of its filled states, over all its element's atoms, and its marks are the means around their 10% and 90% points. Its count includes its share of the bonds, so a formally empty shell has one too.", "What a shell has below the lowest energy that is counted, as in the 2s bands of N, O and F, is left out, so its count can be short.", "Energies are from the valence-band top, and states are counted down to −12 eV. A shell may have gaps between its marks, so its centre is a mean and needn't be a level. Weight in a distant band can pull a mark far out, and the centre too.", "The U lowers the filled states of the shell that it acts on and raises the empty ones, so these figures depend on its size.", "The shares of the highest filled and the lowest empty state are means over any states that are degenerate with them. Those within 0.3 eV can differ, since a flatter band nearby can outweigh that state.", "The rest of the states lies in shells that aren't named, such as most elements' outer s, or in no orbital, as between the atoms. Most metals' empty p shells aren't projected on, so their neighbours' counts and shares take in part of that weight.", "The empty d shell of Ca is projected on for the shares, and not for the counts.", "The d shell of Ca is wide enough to take in part of the neighbours' states, so its weight in the filled states can be too high.", "The remaining notes are on the crystal's structure and ground state.", "In our tests on oxides, the gap in r²SCAN with a U missed measured ones by 0.5 eV on average, and was about as often too wide as too narrow.", "r²SCAN+U can choose the wrong magnetic order, or give one to a crystal that really has none."], "caution": "The crystal's structure or ground state is in some doubt; see the notes after the results.", "values": {"filled_shells": {"Mn 3d": {"electrons_per_atom": 4.8, "centre_eV": -3.68, "lower_mark_eV": -6.5, "upper_mark_eV": -1.0}, "P 3p": {"electrons_per_atom": 1.1, "centre_eV": -5.79, "lower_mark_eV": -9.5, "upper_mark_eV": -2.5}, "O 2p": {"electrons_per_atom": 5.1, "centre_eV": -3.44, "lower_mark_eV": -7.4, "upper_mark_eV": -1.0}}, "shares_within_0.3_eV_of_the_valence_band_top_percent": {"O 2p": 78, "Mn 3d": 18, "P 3p": 1, "the rest": 3}, "shares_within_0.3_eV_of_the_conduction_band_bottom_percent": {"Mn 3d": 61, "O 2p": 26, "P 3p": 2, "the rest": 12}, "shares_of_the_highest_filled_state_percent": {"O 2p": 74, "Mn 3d": 22, "P 3p": 1, "the rest": 3}, "shares_of_the_lowest_empty_state_percent": {"Mn 3d": 62, "O 2p": 23, "P 3p": 2, "the rest": 13}, "other_spins_edge_below_the_valence_band_top_eV": 0.24, "other_spins_edge_above_the_conduction_band_bottom_eV": 2.33, "top_and_bottom_have_opposite_spins": false}, "structure": {"cell": {"a": 5.108, "b": 6.163, "c": 9.363, "alpha": 102.34, "beta": 98.05, "gamma": 105.08}, "sites": [["Ca", "1a", 0.0037, 0.0031, 0.0024], ["Mn", "1a", 0.4565, 0.4939, 0.3357], ["Mn", "1a", 0.9039, 0.9721, 0.6042], ["P", "1a", 0.0449, 0.4974, 0.586], ["P", "1a", 0.3275, 0.969, 0.3632], ["P", "1a", 0.4255, 0.8991, 0.82], ["P", "1a", 0.917, 0.5557, 0.1197], ["O", "1a", 0.0877, 0.394, 0.147], ["O", "1a", 0.1016, 0.8246, 0.2169], ["O", "1a", 0.187, 0.0103, 0.4925], ["O", "1a", 0.1972, 0.4653, 0.4603], ["O", "1a", 0.2186, 0.0309, 0.7933], ["O", "1a", 0.2642, 0.6294, 0.7365], ["O", "1a", 0.4735, 0.1867, 0.3216], ["O", "1a", 0.5108, 0.9246, 0.9843], ["O", "1a", 0.5334, 0.8315, 0.3898], ["O", "1a", 0.658, 0.5091, 0.185], ["O", "1a", 0.686, 0.961, 0.7562], ["O", "1a", 0.8428, 0.6382, 0.557], ["O", "1a", 0.8698, 0.593, 0.9676], ["O", "1a", 0.8779, 0.2722, 0.6106]], "relaxed_in": "r²SCAN+U (U = 1.7 eV on Mn)", "starting_structure": "a calculated one from the Materials Project"}, "ground_state": {"method": "r²SCAN+U", "program": "our DFT code", "energy_above_hull_meV_per_atom": 49, "magnetic_order": "ferromagnetic", "kind_of_order_is_decided_in_this_method": false}, "notes_on_the_results": {"notes": ["The remaining notes are on the crystal's structure and ground state.", "Another structure of this formula, one from the Materials Project in space group P1 too but with its atoms arranged differently, lies 22 meV per atom below the crystal.", "The magnetic order is undecided, since the lowest states are too close to rank with confidence.", "The gap depends on the order: in r²SCAN+U and on the same k-points, another state, with opposed spins and no net moment, has a gap that is 0.05 eV wider.", "The electrons with a U may settle in several states, and this is the lowest that a search found in this cell."]}, "run_times": {"this_property": ["Our DFT code, r²SCAN+U single point with density of states, 2 runs (21 atoms, 75 k-points, 840-point k-mesh for the density of states, spin-polarised): 4.2 to 5.2 min each on 16 vCPUs (AMD EPYC).", "Of these, the runs added for the analysis of the shells (methods run: r²SCAN+U) used 67 vCPU-minutes.", "Of these, the runs added for the analysis of the band edges (methods run: r²SCAN+U) used 83 vCPU-minutes.", "A calculation may also rest on runs that weren't added for it."]}}